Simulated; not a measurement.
{"formula": "LaYIrO6", "space_group": "P-31c", "property": "band gap", "method": {"name": "HSE06, without phonons or spin–orbit coupling", "program": "dft", "known_error": "In our one test on a magnet of a 4d or 5d metal HSE06's gap was about 2 eV wider than the measured one, and in 44 magnetic insulators of 3d metals it missed by 0.7 eV on average."}, "notes": ["Whether the gap is direct is judged in the zone of the magnetic cell, which is twice as large as the crystal's primitive cell and folds its bands.", "Spin–orbit coupling, which is left out, may change this gap.", "The remaining notes are on the crystal's structure and ground state.", "The magnetic orders were compared without spin–orbit coupling, which is strong on Ir, and can change which is lowest.", "r²SCAN can choose the wrong magnetic order, or give one to a crystal that really has none."], "caution": "The crystal's structure or ground state is in some doubt; see the notes after the results.", "structure": {"cell": {"a": 5.516, "c": 10.064}, "sites": [["La", "2b", 0, 0, 0], ["Y", "2c", "1/3", "2/3", 0.25], ["Ir", "2d", "2/3", "1/3", 0.25], ["O", "12i", 0.0428, 0.3803, 0.6409]], "relaxed_in": "r²SCAN", "starting_structure": "a calculated one from the Alexandria database"}, "values": {"band_gap_eV": 1.83, "gap_type": "indirect", "least_direct_gap_eV": 1.9, "band_gap_with_spin_orbit_eV": null}, "ground_state": {"method": "r²SCAN", "program": "dft", "energy_above_hull_meV_per_atom": 64, "band_gap_eV": 0.66, "band_gap_with_spin_orbit_eV": 0.54, "magnetic_order": "antiferromagnetic"}, "notes_on_the_results": {"notes": ["HSE06 with spin–orbit coupling isn't set up here for magnets. The change that the coupling makes in r²SCAN would leave a gap of 1.71 eV, but what it does to this partly filled shell there needn't hold in HSE06.", "The remaining notes are on the crystal's structure and ground state.", "The ground state's band edges weren't searched for again with spin–orbit coupling, so its gap with that may be too wide."]}, "run_times": {"this_property": ["HSE06 single point with band energies (36 atoms, 16 k-points, bands at 8 k-points, spin-polarised): 1.9 min on 32 vCPUs (AMD EPYC)."]}}